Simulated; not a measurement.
{"formula": "ZnGa2Te2S2", "space_group": "C2", "property": "refractive index and optical absorption", "method": {"name": "r²SCAN+rVV10 by independent particles, moved to HSE06's gap, without excitons, local fields, phonons or spin–orbit coupling", "program": "dft", "known_error": "In our tests on 54 crystals with direct gaps over 1.2 eV, it missed the refractive index measured below the gap by 3% on average, while Abbe numbers were about a quarter too high, and absorption near the edge was often only half the measured."}, "notes": ["If p, d or f levels of Te form a band edge, spin–orbit coupling mixes them, which can brighten a weak or forbidden transition, though not one that parity forbids, and can shrink the spread between polarisations.", "The onsets share the error of HSE06's gap. In our tests on 150 semiconductors to which it gave 1 to 4 eV, HSE06 missed the measured gap by 0.3 eV on average, and was up to about 1 eV too narrow in ionic ones.", "Coordinates of k are in the reciprocal axes of the conventional cell.", "The remaining notes are on the crystal's structure and ground state.", "The gap in r²SCAN+rVV10 is typically 20 to 30% too narrow, by our tests."], "caution": "Some of these results are doubtful; see the notes after them.", "structure": {"cell": {"a": 7.888, "b": 10.886, "c": 5.679, "beta": 133.11}, "sites": [["Zn", "2a", 0, 0, 0], ["Ga", "2a", 0, 0.4956, 0], ["Ga", "2b", 0, 0.723, 0.5], ["Te", "4c", 0.2265, 0.3522, 0.5007], ["S", "4c", 0.2343, 0.6162, 0.9812]], "relaxed_in": "r²SCAN+rVV10", "starting_structure": "a calculated one from the Open Quantum Materials Database"}, "values": {"refractive_index_at_long_wavelengths": 2.69, "electronic_permittivity": 7.23, "refractive_index_at_589_nm": 2.97, "refractive_index_at_589_nm_by_polarisation": {"along b": 2.88, "nearly perpendicular to the ab plane": 2.96, "at 7° from a": 3.07}, "birefringence_at_long_wavelengths": 0.112, "birefringence_at_589_nm": 0.197, "abbe_number": null, "onset_of_direct_absorption_at_1_per_μm_eV": 2.44, "onset_above_band_gap_eV": 0.67, "onset_of_direct_absorption_at_10_per_μm_eV": 2.98, "direct_absorption_at_589_nm_per_μm": 0.34, "efficiency_of_an_ideal_solar_cell_0.5_μm_thick_by_direct_absorption_percent": 12.9}, "ground_state": {"method": "r²SCAN+rVV10", "program": "dft", "energy_above_hull_meV_per_atom": 50, "magnetic_order": "none"}, "notes_on_the_results": {"notes": ["Every transition is moved up by 0.48 eV, which makes the least direct gap 1.82 eV, as in HSE06. The band gap in HSE06 is 1.77 eV, and without phonons nothing is absorbed between the two.", "The transition across r²SCAN+rVV10's least direct gap, at the zone-boundary point k = (1, 0, −0.5), is forbidden or nearly so: its Kane energy 2|p|²/m is under 0.01 eV. The first transition at that point whose mean Kane energy is 1 eV or more lies 1.21 eV higher.", "Direct absorption that is under 1 per μm, but can still matter in a thick piece, begins at the least direct gap of 1.82 eV.", "Some polarisation reaches 1 per μm at 2.19 eV, and at 2.51 eV all of them do, a spread of 0.32 eV. The first polarisation lies along a and the last along b, 90° apart.", "Up to 9 eV, the mean ε₂, smoothed by 0.1 eV, has a peak of 13 at 5.7 eV.", "Light of 589 nm lies above the direct gap, so the index there is the real part of a complex one, which we haven't tested and which can change fast with the wavelength. The mean index rises by 0.3212 from 656 to 486 nm, for an Abbe number of 6.1, which doesn't count, since the crystal absorbs at or near those wavelengths.", "Sunlight (AM1.5G) offers 20.4 mA/cm² above the band gap of 1.77 eV, of which a film 500 nm thick on a mirror, with no reflection at its front, absorbs 9.6. With only the radiative loss of a perfect absorber with that gap, a film's efficiency would be 12.9%.", "Spin–orbit coupling, which is left out, narrows the least direct gap by 0.05 eV, and may move the onsets by as much."]}, "run_times": {"this_property": ["HSE06 single point with band energies (7 atoms, 90 k-points, bands at 2 k-points): 21 s on 16 vCPUs (AMD EPYC).", "r²SCAN+rVV10 single point with independent-particle optics (7 atoms, 96 k-points, 48-point k-mesh for the optics, 74 bands, k·p interpolation between the k-points): 37 s on 4 vCPUs (AMD EPYC).", "r²SCAN+rVV10 single point with independent-particle optics (7 atoms, 96 k-points, 1 k-point for the optics, 12 empty bands): 36 s on 4 vCPUs (AMD EPYC).", "Together these used 10 vCPU-minutes."]}}